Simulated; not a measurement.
{"formula": "Au4Al", "space_group": "P2_13", "property": "surface energy and work function", "of": {"face": "(1 0 0)", "termination": "Au, with Au at 0.71 Å, Au at 1.20 Å and Al at 1.54 Å beneath it as cut"}, "method": {"name": "r²SCAN on a slab", "program": "dft", "known_error": "In our r²SCAN tests, work functions were 0.2 eV too low on average and up to 0.7 (37 faces of 16 crystals), and five elements' mean surface energies within 21% of measurement; compounds' are untested."}, "notes": ["The surface stress is rough: in our test on one face of a metal, it went from 0.8 to 1.9 N/m with the mesh and the thickness.", "The cut isn't flat, but goes round some atoms.", "The cut breaks 37.0 Au–Au (2.86 to 2.98 Å) and 20.5 Au–Al (2.60 to 3.09 Å) bonds per nm², for the two new faces together.", "The slab is bare and stoichiometric. A learned potential (PET-OMat) chose its cut and starting positions, from which r²SCAN relaxed it. A reconstruction may have been missed, and no other thickness was tried.", "The values leave out spin–orbit coupling.", "The remaining notes are on the crystal's structure and ground state.", "The measured crystal that matches it was made under high pressure, and may be only metastable at normal pressure."], "caution": "Some of these results are doubtful; see the notes after them.", "structure": {"cell": {"a": 6.977}, "sites": [["Au", "4a", 0.0666, 0.0666, 0.0666], ["Au", "12b", 0.0346, 0.8628, 0.6984], ["Al", "4a", 0.686, 0.686, 0.686]], "relaxed_in": "r²SCAN", "starting_structure": "a measured one from the Crystallography Open Database", "slab": {"atoms": 40, "thickness_A": 14.0, "surface_cell": {"a": 6.98, "b": 6.98, "gamma": 90.0}}}, "values": {"surface_energy_J_per_m2": 0.96, "work_function_eV": 4.96, "tensile_surface_stress_averaged_over_directions_N_per_m": 0.0, "outer_atoms_move_out_from_slab_middle_A": {"Au": -1.11}}, "ground_state": {"method": "r²SCAN", "program": "dft", "energy_above_hull_meV_per_atom": 0, "magnetic_order": "none"}, "notes_on_the_results": {"notes": ["Relaxing forms new Au–Au bonds of 2.80 Å in place of severed ones.", "It moves Au atoms by up to 1.3 Å, so the values are of a face that has rearranged, and may no longer end as it was cut."]}, "run_times": {"this_property": ["The learned potential PET-OMat, first guess at the structure, which DFT may not use (20 atoms): 16 s on 4 vCPUs (AMD EPYC).", "The learned potential PET-OMat, screening and relaxations of candidate slabs, 3 runs (at most 112 atoms): from 83 s (1 face) to 3.5 min (7 faces) on 16 vCPUs (AMD EPYC), summing to 6.4 min.", "r²SCAN relaxation in a fixed cell, 5 runs (cell with vacuum): from 70 s (60 atoms, 16 k-points, 5 steps) to 9.8 min (60 atoms, 24 k-points, 12 steps) on 16 vCPUs (AMD EPYC), summing to 20 min.", "r²SCAN single point, 8 runs: from 75 s (20 atoms, 640 k-points) to 3.1 min (60 atoms, 48 k-points, cell with vacuum) on 16 vCPUs (AMD EPYC), summing to 16 min.", "Together these used 11 vCPU-hours.", "These runs were for 5 cuts of its faces together."]}}